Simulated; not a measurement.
{"formula": "GaAlP2", "space_group": "R3m", "property": "point defect", "of": {"defect": "P vacancy", "site": ["P", "3a", 0, 0, 0.6249]}, "method": {"name": "HSE06 supercell at one k-point, with the atoms held where r²SCAN left them after a search in PBEsol, and corrected for its size", "program": "VASP 6.6.1, with our DFT code for the band gap and the permittivities, and pydefect 0.10.1 for the correction", "known_error": "Seven anion vacancies' levels were 0.5 eV from measured ones on average."}, "notes": ["The remaining notes are on the crystal's structure and ground state.", "The gap in r²SCAN is typically 20 to 30% too narrow, by our tests."], "caution": "Some of these results are doubtful; see the notes after them.", "values": {"host_band_gap_eV": 2.26, "stable_charges": [3, 1, -1, -2], "further_charges_may_be_stable": true, "transition_levels": [{"charges": "+3/+1", "above_valence_band_eV": 0.39, "below_conduction_band_eV": 1.87}, {"charges": "+1/-1", "above_valence_band_eV": 1.25, "below_conduction_band_eV": 1.01}, {"charges": "-1/-2", "above_valence_band_eV": 2.2, "below_conduction_band_eV": 0.06}]}, "structure": {"cell": {"a": 3.866, "c": 18.936}, "sites": [["Ga", "3a", 0, 0, 0], ["Al", "3a", 0, 0, 0.4997], ["P", "3a", 0, 0, 0.125], ["P", "3a", 0, 0, 0.6249]], "relaxed_in": "r²SCAN", "starting_structure": "a guess, made by putting other elements into another crystal's structure, and relaxing or resizing it with learned potentials"}, "ground_state": {"method": "r²SCAN", "program": "our DFT code", "energy_above_hull_meV_per_atom": 3, "magnetic_order": "none"}, "notes_on_the_results": {"notes": ["Charges from +3 to −3 were calculated, in a supercell of 48 atoms whose images lie 10.2 Å apart. There, at one mean-value k-point, away from Γ, VASP relaxed 20 defect structures with PBEsol, and then, with r²SCAN, the best at each charge that the defect held. A relaxation stops, often at its first step in the second functional, once it is predicted to gain under 4 meV more in the first or 8 meV in the second, and that gain is counted. One that runs out of steps may have up to 50 meV left. The size correction (after Kumagai and Oba) uses a static permittivity of 10.4 to 10.5 by axis. Of two sites it is on the one that is lowest at a charge of +3, by 0.42 eV in PBEsol. Its other charges were started only there, and on another site its levels may differ.", "VASP then ran HSE06 on seven of the defect's structures and on the perfect cell, with the atoms held. Those are the states that were stable in r²SCAN or might become so, and the hybrid hasn't tested any other charge. The valence-band top is the perfect cell's highest level, moved by r²SCAN's step from its k-point to the true top, and the gap of 2.3 eV is HSE06's by our DFT code.", "As the Fermi level rises through the gap, the defect's charge goes from +3 to +1, then −1, then −2. (+3/+1) lies 0.39 eV above the valence-band top and 1.87 eV below the conduction-band bottom. It takes more than one electron at once, but there the charge +2 lies 0.08 eV higher, so near that a negative U isn't shown. (+1/−1) lies 1.25 eV above the valence-band top and 1.01 eV below the conduction-band bottom. It takes more than one electron at once, but there the charge 0 lies 0.03 eV higher, so near that a negative U isn't shown. (−1/−2) lies 2.20 eV above the valence-band top and 0.06 eV below the conduction-band bottom.", "Counting from the valence-band top, the study from r²SCAN's energies, in the same gap, has (+3/+1) at 0.35 eV; (+1/0) at 1.21 eV; (0/−1) at 1.27 eV; (−1/−2) at 2.11 eV.", "At a charge of +3, its 3 nearest Ga (at first 2.37 Å away) move about 0.5 Å outwards, and its nearest Al (at first 2.37 Å away) moves about 0.55 Å outwards. At a charge of +1, its 3 nearest Ga (at first 2.37 Å away) move by up to 0.4 Å outwards and 0.2 Å inwards, and its nearest Al (at first 2.37 Å away) moves about 0.1 Å inwards. At a charge of −1, its 3 nearest Ga (at first 2.37 Å away) move about 0.35 Å inwards, and its nearest Al (at first 2.37 Å away) moves about 0.35 Å inwards. At a charge of −2, with one unpaired electron and 38% of the atoms' spin on one Ga, its 3 nearest Ga (at first 2.37 Å away) move about 0.3 Å inwards, and its nearest Al (at first 2.37 Å away) moves about 0.85 Å inwards.", "That near the conduction-band bottom, and at so high a charge, (−1/−2) may not lie in the gap at all, given the error of the correction for the cell's size."]}, "run_times": {"this_property": ["Our DFT code, r²SCAN single point (4 atoms, 108 k-points): 4 s on 4 vCPUs (AMD EPYC).", "Our DFT code, HSE06 single point with band energies (4 atoms, 108 k-points, bands at 1 k-point): 13 s on 16 vCPUs (AMD EPYC).", "Our DFT code, r²SCAN single point with band energies (4 atoms, 256 k-points, bands at 4 k-points): 3 s on 4 vCPUs (AMD EPYC).", "Our DFT code, r²SCAN DFPT Γ-point phonons, permittivity and Born charges with their ground state (4 atoms, 196 k-points, further k-points of its own for the field's response): 23 s on 4 vCPUs (AMD EPYC).", "pydefect, finite-size charge corrections, 29 runs: 2 to 3 s each on 4 vCPUs, summing to 67 s.", "Its runs, timed or not, include those on the perfect crystal, and the semilocal search for the defect's structures."]}}